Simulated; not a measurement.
{"formula": "NbV2Ga", "space_group": "P4/mmm", "property": "relaxed structure and formation energy", "method": {"name": "r²SCAN", "program": "dft", "known_error": "On magnetic metals in our tests, it missed measured formation enthalpies by 0.08 eV per atom and volumes by 2% on average. Its competing phases and elements may have used any of our builds. Put on one zero, their energies agreed within 0.13 meV per atom in nine of ten, but about one magnetic run in fifty ended in another state."}, "notes": ["A learned potential took the relaxation's first steps, and DFT finished it. No distortion of lower symmetry was looked for, except any that an order of spins or orbitals brings, so the crystal may be unstable against one.", "The hull is built from a list of measured and predicted phases of these elements, in the same method. Most of those were relaxed by a learned potential and then loosely by DFT, which in a few left the potential's cell as it was.", "In our tests the cohesive energies of 22 transition metals missed by 0.4 eV per atom on average, and a compound carries its elements' errors in proportion.", "The states at the Fermi level are averaged over about 0.1 eV.", "The formation energy is relative to bcc Nb, bcc V and α-Ga.", "Our list of phases has no other structure of this formula, so none was compared.", "r²SCAN can give a metal moments that are too large, or that the real one lacks, and can choose the wrong order.", "r²SCAN's large moments on V made several metals' volumes over 5% too large in our tests."], "values": {"formation_energy_eV_per_atom": -0.205, "energy_above_hull_meV_per_atom": 85, "cohesive_energy_eV_per_atom": 4.86, "band_gap_eV": 0.0, "states_at_fermi_level_per_eV_per_atom": 0.52, "unenhanced_sommerfeld_coefficient_mJ_per_K2_per_mol_of_atoms": 1.23, "density_g_per_cm3": 7.17, "volume_Å3_per_atom": 15.31, "magnetic_order": "antiferromagnetic", "kind_of_order_is_decided_in_this_method": true, "net_moment_μB_per_formula_unit": 0.0, "dimensions_of_bonding": 3, "is_polar": false, "nearest_neighbours_Å": {"V–Ga": 2.71, "Nb–V": 2.72}, "neighbours": {"Nb": "8 V at 2.72 Å, 2 Ga at 2.95 Å and 4 Nb at 3.22 Å", "V": "4 Ga at 2.71 Å, 4 Nb at 2.72 Å and 6 V (1 at 2.94, 1 at 2.96 and 4 at 3.22 Å)", "Ga": "8 V at 2.71 Å and 2 Nb at 2.95 Å"}, "shortest_distances_of_other_pairs_Å": {"Ga–Ga": 3.22}, "lowest_mixture_of_other_formulas": [{"formula": "V3Ga", "space_group": "Fm-3m", "share_of_atoms": 0.5, "formation_energy_eV_per_atom": -0.278, "structure_is_from": "our own calculations"}, {"formula": "Nb3Ga2", "space_group": "P4/mbm", "share_of_atoms": 0.312, "formation_energy_eV_per_atom": -0.449, "structure_is_from": "the Materials Project"}, {"formula": "NbV2", "space_group": "P6_3/mmc", "share_of_atoms": 0.188, "formation_energy_eV_per_atom": -0.063, "structure_is_by_analogy": true}], "energy_above_that_mixture_meV_per_atom": 85}, "structure": {"cell": {"a": 3.22, "c": 5.905}, "sites": [["Nb", "1a", 0, 0, 0], ["V", "2h", 0.5, 0.5, 0.2507], ["Ga", "1b", 0, 0, 0.5]], "relaxed_in": "r²SCAN", "before_relaxation": {"source": "a calculated one from the Alexandria database", "space_group": "P4/mmm", "cell": {"a": 3.234, "c": 5.764}, "sites": [["Nb", "1a", 0, 0, 0], ["V", "2h", 0.5, 0.5, 0.2558], ["Ga", "1b", 0, 0, 0.5]]}}, "run_times": {"relaxation_and_ground_state": ["The learned potential PET-OMat, first guess at the structure, which DFT may not use (4 atoms): 9 s on 4 vCPUs (Intel Xeon).", "r²SCAN single point, 22 runs: from 7 s (4 atoms, 512 k-points, light settings) to 77 s (8 atoms, 256 k-points, spin-polarised, light settings) on 4 vCPUs (Intel Xeon), summing to 10 min.", "r²SCAN relaxation, 4 runs (4 atoms): from 11 s (640 k-points, 6 steps) to 32 s (640 k-points, spin-polarised, 6 steps) on 4 vCPUs (Intel Xeon), summing to 92 s.", "r²SCAN relaxation, 3 runs: from 11 s (4 atoms, 3,584 k-points, 4 steps) to 19 s (8 atoms, 720 k-points, spin-polarised, 4 steps) on 16 vCPUs (Intel Xeon), summing to 44 s.", "r²SCAN single point with band energies (8 atoms, 720 k-points, bands at 165 k-points, spin-polarised): 19 s on 16 vCPUs (Intel Xeon).", "Together these used 64 vCPU-minutes."]}}